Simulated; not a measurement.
{"formula": "RbLiCoCl4", "space_group": "P2_1/m", "property": "magnetic ground state among collinear orders", "method": {"name": "r²SCAN+U+rVV10 (U = 2.3 eV on Co)", "program": "dft", "known_error": "On oxides and halides with a U in our tests, it told rightly whether a magnet has a net moment or is an antiferromagnet in 158 of 184, missed measured ordered moments by 0.3 μB on average, and gave an order to 10 of 11 that really have none. Its competing phases and elements may have used any of our builds. Put on one zero, their energies agreed within 0.13 meV per atom in nine of ten, but about one magnetic run in fifty ended in another state."}, "notes": ["The moments are spins alone, and a site's is that within a sphere whose radius is about 0.4 of its atom's shortest bond.", "A label such as Cl1 counts that element's sites, in the structure's order.", "In our tests on five chlorides and bromides, the gap in r²SCAN with a U was up to 1.5 eV too narrow."], "caution": "Some of these results are doubtful; see the notes after them.", "values": {"magnetic_order": "antiferromagnetic", "kind_of_order_is_decided_in_this_method": true, "net_moment_μB_per_formula_unit": 0.0, "site_moments_μB": {"Co": [2.57, -2.57], "Cl1": [0.04, -0.04], "Cl2": [0.04, -0.04], "Cl3": [0.05, -0.05]}, "list_of_orders": [{"order": "spins opposed in all of the Co–Co pairs at 5.29 Å, none at 5.89 Å, all at 5.95 Å and all at 6.28 Å", "energy_meV_per_magnetic_atom": -0.8}, {"order": "the ground state's order (spins opposed in all of the Co–Co pairs at 5.29 Å, all at 5.89 Å, none at 5.95 Å and all at 6.28 Å)", "energy_meV_per_magnetic_atom": -0.7}, {"order": "spins opposed in half of the Co–Co pairs at 5.29 Å, half at 5.89 Å, none at 5.95 Å and half at 6.28 Å", "energy_meV_per_magnetic_atom": -0.7}, {"order": "spins opposed in half of the Co–Co pairs at 5.29 Å, half at 5.89 Å, all at 5.95 Å and half at 6.28 Å", "energy_meV_per_magnetic_atom": -0.7}, {"order": "parallel spins", "energy_meV_per_magnetic_atom": 0}]}, "structure": {"cell": {"a": 5.954, "b": 6.89, "c": 8.697, "beta": 103.62}, "sites": [["Rb", "2e", 0.2771, 0.25, 0.4147], ["Li", "2e", 0.6367, 0.25, 0.0069], ["Co", "2e", 0.1373, 0.25, 0.8101], ["Cl", "2e", 0.0374, 0.25, 0.0439], ["Cl", "2e", 0.8399, 0.25, 0.5948], ["Cl", "4f", 0.3945, 0.0056, 0.7961]], "relaxed_in": "r²SCAN+U+rVV10 (U = 2.3 eV on Co)", "starting_structure": "a calculated one from the Alexandria database"}, "ground_state": {"method": "r²SCAN+U+rVV10", "program": "dft", "energy_above_hull_meV_per_atom": 51}, "notes_on_the_results": {"notes": ["By their coarse meshes of k-points, the list's energies can be several meV off.", "The lowest orders that were compared lie within 1 meV per magnetic atom of each other, so in this method the crystal would order only below about 10 K, if at all, unless other pairs of spins couple more strongly.", "Spins are opposed in all of the Co–Co pairs at 5.29 Å and in all at 5.89 Å. The spins form alternating (010) layers, 3.4 Å apart.", "This is the lowest state found from 11 collinear starts. The list's distances and energies, per Co, are from rougher runs with fewer k-points, on the structure relaxed from parallel spins. With the full k-points, and relaxed only where that promised a gain, this state lies 0.7 meV per Co below parallel spins. Relaxing this order promised next to no gain, so its structure is the one to which the parallel start relaxed. The order that is lowest in the list has no final run to set against this one, so the pattern of the opposed spins is in doubt. The list leaves out further states, from −0.4 up.", "The electrons with a U may settle in several states, and this is the lowest that a search found in this cell."]}}